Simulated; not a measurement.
{"formula": "Sr3Ag8In3", "space_group": "Immm", "property": "electric field gradients and quadrupole couplings", "method": {"name": "r²SCAN", "program": "dft", "known_error": "In our tests on 74 crystals, 83 quadrupole couplings of various elements lay typically 10% from the measured ones, and within 25% four times in five, though small ones can be far off."}, "notes": ["The gradients are for atoms at rest. Vzz is the tensor's principal value of largest size. A coupling is the size of eQVzz/h, for the isotope's tabulated quadrupole moment Q (Stone, IAEA, INDC(NDS)-0833, 2021). A site's number counts its element's sites in the structure's order.", "Spin–orbit coupling is left out, which can move the gradients at and beside In. In our tests it moved some heavy elements' by next to nothing, and Bi's in Bi₂Se₃ by over half."], "caution": "Some of these results are doubtful; see the notes after them.", "values": {"sites": {"Sr1": {"Vzz_1e21_V_per_m2": 0.93, "asymmetry": 0.52, "isotope": "87Sr", "quadrupole_coupling_size_MHz": 6.89, "highest_NQR_line_MHz": 1.12}, "Sr2": {"Vzz_1e21_V_per_m2": 2.52, "asymmetry": 1.0, "isotope": "87Sr", "quadrupole_coupling_size_MHz": 18.6, "highest_NQR_line_MHz": 2.83}, "Ag1": {"Vzz_1e21_V_per_m2": 4.98, "asymmetry": 0.3}, "Ag2": {"Vzz_1e21_V_per_m2": -4.06, "asymmetry": 0.06}, "In1": {"Vzz_1e21_V_per_m2": -5.66, "asymmetry": 0.76, "Vzz_axis": "along c", "isotope": "115In", "quadrupole_coupling_size_MHz": 106, "highest_NQR_line_MHz": 16.7}, "In2": {"Vzz_1e21_V_per_m2": -7.66, "asymmetry": 0.46, "Vzz_axis": "along c", "isotope": "115In", "quadrupole_coupling_size_MHz": 143, "highest_NQR_line_MHz": 23.4}}}, "structure": {"cell": {"a": 4.757, "b": 9.932, "c": 14.21}, "sites": [["Sr", "2a", 0, 0, 0], ["Sr", "4i", 0, 0, 0.2981], ["Ag", "8l", 0, 0.2831, 0.1366], ["Ag", "8l", 0, 0.3594, 0.3308], ["In", "2d", 0.5, 0, 0.5], ["In", "4h", 0, 0.2125, 0.5]], "relaxed_in": "r²SCAN", "starting_structure": "a calculated one from the Alexandria database"}, "ground_state": {"method": "r²SCAN", "program": "dft", "energy_above_hull_meV_per_atom": 59, "magnetic_order": "none"}, "notes_on_the_results": {"notes": ["By Löwdin's projections, In1's p orbital along the axis of Vzz holds 0.91 electrons, and the two across it 0.71 each on average; In2's p orbital along the axis of Vzz holds 0.89 electrons, and the two across it 0.74 each on average. These counts move charge from anions to cations, so they compare only between sites with like neighbours, and to about 0.03 electron. In our tests such counts followed large changes of a gradient, but not always those of about 10%.", "At Sr1, Sr2, Ag1 and Ag2, a coarser mesh of k-points may change the gradient by up to a quarter, or by 0.04 × 10²¹ V/m² where it is small.", "Where the asymmetry is near 1, Vzz's sign and axis say little.", "The remaining notes are on the crystal's structure and ground state.", "Another structure of this formula, one from Alexandria in space group C2/m, lies 28 meV per atom below the crystal."]}, "run_times": {"this_property": ["r²SCAN single point with electric field gradients, 2 runs (14 atoms): 17 s (288 k-points) and 44 s (675 k-points) on 16 vCPUs (Intel Xeon).", "r²SCAN single point (14 atoms, 288 k-points): 33 s on 16 vCPUs (Intel Xeon).", "Together these used 25 vCPU-minutes."]}}